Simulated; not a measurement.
{"formula": "LiCuTe", "space_group": "P4/nmm", "property": "Bader charges", "method": {"name": "r²SCAN, with Bader's analysis of the density", "program": "our DFT code", "known_error": "In our tests on over 100 crystals, our DFT code's and VASP's mean charges of an element differed by 0.01 e in the median, and by about 0.3 e at most, in perchlorates, where our DFT code's match a calculation with all the electrons."}, "notes": ["A Bader charge is not an oxidation state: in a salt it's usually smaller, and in an alloy it also counts how the atoms share the space.", "Our own script averages the atoms' charges, and gives any maximum of the density on a bond between two like atoms of a non-metal or metalloid to those atoms.", "The values leave out spin–orbit coupling.", "The remaining notes are on the crystal's structure and ground state.", "r²SCAN puts Cu's and Ag's filled d levels too high, so such a compound's gap is typically 0.6 to 1.1 eV too narrow, and can close.", "With spin–orbit coupling a gap in r²SCAN is usually too narrow, so it needn't be nearer the real one than the gap without."], "caution": "The crystal's structure or ground state is in some doubt; see the notes after the results.", "structure": {"origin_choice": 2, "cell": {"a": 4.18, "c": 6.571}, "sites": [["Li", "2c", 0.25, 0.25, 0.3069], ["Cu", "2a", 0.75, 0.25, 0], ["Te", "2c", 0.25, 0.25, 0.7474]], "relaxed_in": "r²SCAN", "starting_structure": "a guess, made by putting other elements into another crystal's structure, and relaxing or resizing it with learned potentials"}, "values": {"mean_charges_e": {"Li": 0.89, "Cu": 0.1, "Te": -1.0}, "mean_basin_volumes_Å3": {"Li": 3.9, "Cu": 14.9, "Te": 38.5}}, "ground_state": {"method": "r²SCAN", "program": "our DFT code", "energy_above_hull_meV_per_atom": 39, "magnetic_order": "none"}, "notes_on_the_results": {"notes": ["The remaining notes are on the crystal's structure and ground state.", "Another structure of this formula, one from OQMD in space group F-43m, lies 23 meV per atom below the crystal."]}, "run_times": {"this_property": ["Our DFT code, r²SCAN single point with Bader charges (6 atoms, 384 k-points): 14 s on 4 vCPUs (Intel Xeon)."]}}